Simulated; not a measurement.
{"subject": "Segregation of Ag in place of Al to the Σ3 (111)[1-10] symmetric tilt boundary of RuAl (CsCl type)", "series": ["Guests in place of Al at the Σ3 (111)[1-10] symmetric tilt boundary of RuAl (CsCl type), in which the guest changes", "Ag in place of Al at the grain boundaries of RuAl (CsCl type), in which the boundary changes"], "method": "Plane-wave PAW r²SCAN, at a cutoff of 450 eV, with no spin–orbit coupling, zero-point energy or entropy. The periodic cell has 112 sites and one guest for every 0.62 nm² of the boundary, 8.4 Å from its images. Its size is fixed, and its second boundary, whose atoms are held, is 12.5 Å away. The learned potential PET-MAD proposed forms at the boundary from 20 starts. r²SCAN relaxed 2 of those forms, mostly the likeliest to be lowest. The perfect crystal, in a cell of 128 sites, was searched likewise. Throughout, the perfect crystal included, the guest replaces one Al atom. It may prefer another sort of site, which isn't compared here. A guest beside a vacancy wasn't tried, and a large one may lie lower there. Relaxations ran to 0.015 eV/Å, looser than the program's default, on 6 k-points with a Gaussian smearing of 0.25 eV. Each energy is a single point on 39 k-points, at a smearing of 0.15 eV, with a search for lower electronic states, extrapolated to no smearing. In those the program solves a few k-points and interpolates to the rest, which isn't its default, and the search's trials take a coarser mesh. The other cells' meshes are about as dense. The other methods are such single points on r²SCAN's lowest structures, scaled to their own volume of RuAl: PBEsol (360 eV, lengths × 0.9975) and RPBE (360 eV, lengths × 1.0131). Neighbours are an element's atoms up to 1.25 times as far as its nearest. A segregation energy is a form's energy less that of the guest's lowest form in the perfect crystal, so a negative one means that the boundary binds it. Whether the guest would dissolve or precipitate isn't tested.", "known_errors": "In our tests on 6 cases in conducting compounds, twice the area moved the lowest segregation energy by 0.03 eV on average (3% of the mean size, and at most 0.05 eV), and the change in the work of separation by 0.02 eV on average (2% of the mean size, and at most 0.03 eV). Harder searches on other potentials found a form over 0.05 eV lower, in the bulk or at the boundary, in 1 of 20 random cases, and on the faces in 1 of 20. The wider cells were of NiAl, RuAl and TiN, the searches were in those, ZrN and TaN, and neither had a silicide or an antisite.", "lab_check": "Too few measurements could be compared to pass or fail our segregation energies in conducting compounds. Against the only one, a loosely measured free energy in NiAl, r²SCAN bound the guest too strongly, by 438% of the measured size.", "clean_boundary": {"method": "r²SCAN", "crystal": "CsCl type", "sigma": 3, "disorientation_deg": 60.0, "energy_J_m2": 1.557, "excess_volume_A": 0.43, "work_of_separation_J_m2": 4.41, "roomiest_hole_radius_A": 2.08, "roomiest_hole_radius_in_the_bulk_A": 1.67, "repeat_in_coincidence_cells": 1, "found_by": "A search of 1,140 trials on interatomic potentials, ranked by the learned PET-MAD, varied the grains' slide, the boundary's number of atoms and its repeat, at the crystal's composition. r²SCAN relaxed the lowest candidates, and this is the lowest of those that ended soundly, or the simplest that ties with it."}, "in_the_perfect_crystal": [{"form": "in place of Al", "r²SCAN": {"site_without_the_guest": {"neighbours": "8 Ru at a mean 2.58 Å and 6 Al at a mean 2.98 Å", "Voronoi_volume_A3": 13.3}, "guest_to_neighbours_A": {"Ru": [2.62, 2.62, 2.62, 2.62, 2.62, 2.62, 2.62, 2.62], "Al": [2.99, 2.99, 2.99, 2.99, 2.99, 2.99]}, "guest_Voronoi_volume_A3": 13.8, "largest_move_of_the_host_A": 0.04, "guest_Bader_charge_e": -0.17, "guest_Hirshfeld_moment_muB": 0.0}, "PBEsol": {"guest_Hirshfeld_moment_muB": 0.0}, "RPBE": {"guest_Hirshfeld_moment_muB": 0.0}}], "at_the_boundary": [{"form": "in place of Al, on the plane (the roomiest site)", "such_places_per_nm2": 6.49, "r²SCAN": {"site_without_the_guest": {"neighbours": "8 Ru at a mean 2.68 Å and 6 Al at a mean 3.12 Å", "Voronoi_volume_A3": 15.8}, "guest_to_neighbours_A": {"Ru": [2.72, 2.72, 2.73, 2.73, 2.73, 2.73, 2.73, 2.73], "Al": [3.12, 3.12, 3.12, 3.12, 3.12, 3.12]}, "guest_Voronoi_volume_A3": 16.4, "largest_move_of_the_host_A": 0.12, "guest_Bader_charge_e": -0.11, "guest_Hirshfeld_moment_muB": 0.0, "segregation_energy_eV": -1.33}, "PBEsol": {"guest_Hirshfeld_moment_muB": 0.0}, "RPBE": {"guest_Hirshfeld_moment_muB": 0.0}}, {"form": "in place of Al, 2.0 Å from the plane (the tightest site)", "such_places_per_nm2": 12.98, "r²SCAN": {"site_without_the_guest": {"neighbours": "7 Ru at a mean 2.54 Å and 6 Al at a mean 3.08 Å", "Voronoi_volume_A3": 14.4}, "guest_off_that_site_A": 0.33, "guest_to_neighbours_A": {"Ru": [2.58, 2.58, 2.58, 2.64, 2.64, 2.64, 2.86], "Al": [2.92, 2.92, 2.92, 3.23, 3.23, 3.23, 3.58]}, "guest_Voronoi_volume_A3": 15.3, "largest_move_of_the_host_A": 0.1, "guest_Bader_charge_e": -0.18, "guest_Hirshfeld_moment_muB": 0.0, "segregation_energy_eV": -0.59}}], "lowest_form": {"segregation_energy_eV": {"r²SCAN": -1.33, "PBEsol": -1.14, "RPBE": -1.2}, "agreement": "The methods agree on the sign. In r²SCAN, PBEsol and RPBE the boundary binds the guest. They span 0.19 eV, or 14% of the largest."}, "cohesion": {"method": "The cell is parted at a weak cut, though not the weakest, by 13 Å of vacuum, with a dipole correction, and relaxed. The change in the work of separation is the guest's energy on the faces less that in its lowest form at the boundary (Rice and Wang's measure), so a positive one strengthens it and a negative one embrittles it. This is ideal brittle parting, with no plasticity, and it matters only as far as the guest gathers there. r²SCAN relaxed 3 of the potential's forms on the faces.", "lab_check": "Too few measurements could be compared to pass or fail our changes to cohesion in conducting compounds. r²SCAN had the right sign for 0 of 2 guests that mechanical tests find to strengthen NiAl's boundaries, or for 2 of 2 with the guest left where the cut finds it. No other compound was checked.", "doubts": ["Some of these results are doubtful; see the notes after them."], "with_the_guest_in_its_lowest_form_on_or_just_under_either_face": {"form": "in place of Al, 0.5 Å beyond the outermost plane of a face that ends in Al", "r²SCAN": {"site_without_the_guest": {"neighbours": "4 Ru at a mean 2.50 Å and 3 Al at a mean 2.90 Å"}, "guest_off_that_site_A": 0.54, "guest_to_neighbours_A": {"Ru": [2.74, 2.74, 2.74, 2.82], "Al": [3.25, 3.26, 3.26]}, "largest_move_of_the_host_A": 0.17, "guest_Bader_charge_e": -0.01, "guest_Hirshfeld_moment_muB": 0.0, "change_in_work_function_eV": -0.16, "segregation_energy_eV": -2.24}, "PBEsol": {"guest_Hirshfeld_moment_muB": 0.0}, "RPBE": {"guest_Hirshfeld_moment_muB": 0.0}, "at_this_coverage": {"r²SCAN": {"J_m2": -0.24, "percent_of_the_clean_work": -5.4}}}, "with_the_guest_left_where_that_cut_finds_it": "the same form", "notes_on_the_results": {"doubts": ["In r²SCAN, PBEsol and RPBE, on the faces, the cell without the guest is magnetic, and the guest can change its moments.", "So its faces are metastable, and the value of a guest that disturbs them is unsure by up to about 0.8 eV."]}}, "structure": {"about": "The lowest form at the boundary, relaxed in r²SCAN, in Å, from the guest outwards. The boundary is normal to z.", "cell": [[8.437, 0.0, 0.0], [4.219, 7.307, 0.0], [0.0, 0.0, 24.968]], "atoms": "Ag 0.00 0.00 0.00; Ru -2.13 1.23 -1.17; Ru 2.13 1.23 1.17; Ru 2.13 1.23 -1.17; Ru -2.13 1.23 1.17; Ru 0.00 0.00 -2.73; Ru 0.00 0.00 2.73; Ru 0.00 -2.46 -1.17; Ru 0.00 -2.46 1.17; Al -2.09 -1.21 -1.98; Al 2.09 -1.21 1.98; Al 0.00 2.41 -1.98; Al 0.00 2.41 1.98; Al 2.09 -1.21 -1.98; Al -2.09 -1.21 1.98; Al 4.22 0.02 0.00; Al 2.13 3.64 0.00; Al 0.00 -2.44 -3.76; Al 0.00 -2.44 3.76; Al -2.11 1.22 -3.76; Al 2.11 1.22 3.76; Al 2.11 1.22 -3.76; Al -2.11 1.22 3.76; Ru -2.11 -3.65 -2.62; Ru -4.22 0.00 -2.62; Ru -4.22 -0.01 2.63; Ru -2.12 -3.65 2.63; Ru -4.22 -2.44 -1.16; Ru -4.22 -2.44 1.16; Ru -2.11 -1.22 -4.52; Ru 2.11 -1.22 4.52; Ru 2.11 -1.22 -4.52; Ru -2.11 -1.22 4.52; Ru 0.00 2.44 -4.51; Ru 0.00 2.44 4.52; Al 4.22 2.44 1.95; Al 4.22 2.44 -1.95; Al 0.00 0.00 -5.38; Al 0.00 0.00 5.38; Al -4.22 -2.43 -3.76; Al -4.22 -2.43 3.76; Ru 4.22 2.44 4.50; Ru 4.22 2.44 -4.50; Ru -2.11 1.22 -6.25; Ru 2.11 1.22 -6.25; Ru 2.11 1.22 6.25; Ru 0.00 -2.44 -6.25; Ru -2.11 1.22 6.25; Ru 0.00 -2.44 6.25; Al -2.11 -3.65 -5.37; Al 2.11 -3.65 -5.37; Al 2.11 -3.65 5.37; Al 4.22 0.00 5.37; Al 4.22 0.00 -5.37; Al -2.11 -3.65 5.37; Al 6.31 3.64 0.00; Al 0.00 2.43 -7.13; Al 0.00 2.43 7.13; Al -2.11 -1.22 -7.13; Al 2.11 -1.22 -7.13; Al 2.11 -1.22 7.13; Al -2.11 -1.22 7.13; Ru -6.32 -3.65 -2.63; Ru -6.32 -3.65 2.62; Ru -4.22 -2.44 -6.25; Ru -4.22 -2.44 6.25; Ru 0.00 0.00 -8.00; Ru 0.00 0.00 8.00; Al 4.22 2.43 7.13; Al 4.22 2.43 -7.13; Ru 2.11 3.65 -8.00; Ru -2.11 3.65 -8.00; Ru -2.11 3.65 8.00; Ru 2.11 3.65 8.00; Ru -4.22 0.00 -8.00; Ru -4.22 0.00 8.00; Al -2.11 1.22 -8.74; Al 2.11 1.22 -8.74; Al 2.11 1.22 8.74; Al -2.11 1.22 8.74; Al 0.00 -2.44 -8.74; Al 0.00 -2.44 8.74; Al -4.22 -2.44 -8.74; Al -4.22 -2.44 8.74; Ru 0.00 2.43 -9.87; Ru -2.11 -1.22 -9.87; Ru 0.00 2.43 9.87; Ru 2.11 -1.22 9.87; Ru 2.11 -1.22 -9.87; Ru -2.11 -1.22 9.87; Al 0.00 0.00 -10.53; Al 0.00 0.00 10.53; Ru 4.22 2.43 -9.87; Ru 4.22 2.43 9.87; Al 2.11 3.65 -10.53; Al -2.11 3.65 -10.53; Al -4.22 0.00 -10.53; Al 2.11 3.65 10.53; Al -2.11 3.65 10.53; Al -4.22 0.00 10.53; Ru 2.11 1.22 -11.32; Ru -2.11 1.22 -11.32; Ru 0.00 -2.44 -11.32; Ru 2.11 1.22 11.32; Ru -2.11 1.22 11.32; Ru 0.00 -2.44 11.32; Ru -4.22 -2.44 -11.32; Ru -4.22 -2.44 11.32; Al 0.00 2.43 -12.48; Al 2.11 -1.22 -12.48; Al -2.11 -1.22 -12.48; Al 4.22 2.43 -12.48"}, "run_times": ["relaxations with the learned potential PET-MAD, which propose the guest's sites, 3 runs (112 to 128 atoms): 50 to 107 s each on 16 vCPUs (AMD EPYC).", "r²SCAN relaxation, 11 runs (112 to 128 atoms): 88 to 2,028 s each on 8 vCPUs (AMD EPYC, Intel Xeon).", "r²SCAN single point, with a search for lower electronic states, in the DFT code, 3 runs (112 to 128 atoms): 162 to 2,333 s each on 16 vCPUs (AMD EPYC, Intel Xeon).", "r²SCAN single point, with a search for lower electronic states, in the DFT code, 2 runs (112 to 128 atoms): 30 to 79 s each on one H200.", "PBEsol stresses of the perfect crystal, for its lattice, in the DFT code (2 atoms): 5 s on 16 vCPUs (AMD EPYC).", "PBEsol single point, with a search for lower electronic states, in the DFT code, 3 runs (112 to 128 atoms): 17 to 33 s each on one H200.", "RPBE stresses of the perfect crystal, for its lattice, in the DFT code (2 atoms): 5 s on 16 vCPUs (AMD EPYC).", "RPBE single point, with a search for lower electronic states, in the DFT code, 2 runs (128 atoms): 21 to 24 s each on one H100.", "r²SCAN single point, with a search for lower electronic states, in the DFT code, 3 runs (112 atoms): 600 to 793 s each on 8 vCPUs (AMD EPYC, AMD EPYC 9755).", "PBEsol single point, with a search for lower electronic states, in the DFT code, 2 runs (112 atoms): 221 to 312 s each on 8 vCPUs (AMD EPYC).", "RPBE single point, with a search for lower electronic states, in the DFT code, 2 runs (112 atoms): 357 to 462 s each on 8 vCPUs (AMD EPYC, Intel Xeon).", "PBEsol single point, with a search for lower electronic states, in the DFT code (112 atoms): 465 s on 16 vCPUs (AMD EPYC).", "RPBE single point, with a search for lower electronic states, in the DFT code (112 atoms): 593 s on 16 vCPUs (AMD EPYC 9755).", "RPBE single point, with a search for lower electronic states, in the DFT code (112 atoms): 56 s on one H200."]}